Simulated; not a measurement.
{"formula": "KCuCrSe2S", "space_group": "P2_1/m", "property": "electric field gradients and quadrupole couplings", "method": {"name": "r²SCAN", "program": "dft", "known_error": "In our tests on 74 crystals, none a known magnet or with a U, 83 quadrupole couplings lay typically 10% from the measured ones, but small ones can be far off, and in four salts with nearly degenerate d orbitals Fe's Mössbauer splittings were mostly 1.6 to 3 times too large."}, "notes": ["The gradients are for atoms at rest. Vzz is the tensor's principal value of largest size. A coupling is the size of eQVzz/h, for the isotope's tabulated quadrupole moment Q (Stone, IAEA, INDC(NDS)-0833, 2021). A site's number counts its element's sites in the structure's order.", "The gradients are those of the magnetic state, whose order, uneven filling of the orbitals or slight distortion can give a site a gradient or an asymmetry that the structure's symmetry forbids. Where it makes a site's atoms differ, the largest is given. An NQR line leaves out the hyperfine field of that order, which would split it.", "The remaining notes are on the crystal's structure and ground state.", "Without a U, r²SCAN can turn an insulating sulfide or selenide with moments into a metal, as r²SCAN did GaV₄S₈ in our tests, though most such metals had no gap in HSE06 either.", "r²SCAN can give a metal moments that are too large, or that the real one lacks, and can choose the wrong order."], "caution": "Some of these results are doubtful; see the notes after them.", "values": {"sites": {"K": {"Vzz_1e21_V_per_m2": -1.47, "asymmetry": 0.35, "isotope": "39K", "quadrupole_coupling_size_MHz": 2.14, "highest_NQR_line_MHz": 1.09}, "Cu": {"Vzz_1e21_V_per_m2": 3.58, "asymmetry": 0.85, "Vzz_axis": "at 85° to its shortest bond (to Se)", "isotope": "63Cu", "quadrupole_coupling_size_MHz": 19.1, "highest_NQR_line_MHz": 10.6}, "Cr": {"Vzz_1e21_V_per_m2": 1.55, "asymmetry": 0.4, "isotope": "53Cr", "quadrupole_coupling_size_MHz": 5.61, "highest_NQR_line_MHz": 2.88}, "Se1": {"Vzz_1e21_V_per_m2": -5.36, "asymmetry": 0.14}, "Se2": {"Vzz_1e21_V_per_m2": -13.5, "asymmetry": 0.03}, "S": {"Vzz_1e21_V_per_m2": -4.53, "asymmetry": 0.27, "isotope": "33S", "quadrupole_coupling_size_MHz": 7.6, "highest_NQR_line_MHz": 3.84}}}, "structure": {"cell": {"a": 8.271, "b": 3.672, "c": 9.478, "beta": 113.53}, "sites": [["K", "2e", 0.2545, 0.25, 0.247], ["Cu", "2e", 0.4209, 0.25, 0.8974], ["Cr", "2e", 0.8302, 0.25, 0.3568], ["Se", "2e", 0.3812, 0.25, 0.6369], ["Se", "2e", 0.7396, 0.25, 0.057], ["S", "2e", 0.972, 0.25, 0.6304]], "relaxed_in": "r²SCAN", "starting_structure": "a calculated one from the Open Quantum Materials Database"}, "ground_state": {"method": "r²SCAN", "program": "dft", "energy_above_hull_meV_per_atom": 18, "magnetic_order": "ferromagnetic", "kind_of_order_is_decided_in_this_method": false}, "notes_on_the_results": {"notes": ["By Löwdin's projections, Cu's d orbitals hold 9.69 electrons, and dxy + dx²−y² − (dxz + dyz)/2 − dz² is +0.07, with z along the axis of Vzz. These counts move charge from anions to cations, so they compare only between sites with like neighbours, and to about 0.03 electron. A positive imbalance makes Vzz more positive, but uneven p orbitals, which aren't counted, often outweigh it.", "At K, Cr, Se1, Se2 and S, a coarser mesh of k-points may change the gradient by up to a quarter, or by 0.04 × 10²¹ V/m² where it is small.", "Where the asymmetry is near 1, Vzz's sign and axis say little.", "The remaining notes are on the crystal's structure and ground state.", "The magnetic order is undecided, since the lowest states are too close to rank with confidence."]}, "run_times": {"this_property": ["r²SCAN single point with electric field gradients, 2 runs (12 atoms, spin-polarised): 82 s (350 k-points) and 2.6 min (756 k-points) on 16 vCPUs (Intel Xeon).", "r²SCAN single point (12 atoms, 360 k-points, spin-polarised): 1.9 min on 16 vCPUs (AMD EPYC).", "Together these used 94 vCPU-minutes."]}}